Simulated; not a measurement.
{"formula": "NbCoRuGa", "space_group": "F-43m", "property": "magnetic moments under pressure", "method": {"name": "r²SCAN, from cells of slightly less and more volume with the shape and atoms relaxed, at 0 K", "program": "dft", "known_error": "In our tests of r²SCAN on three strongly magnetic metals, the net moment's fall with pressure was within 12% of the measured one in two of them, but three times too small in YFe₂, and in 29 crystals whose d ln m/d ln V was 1 or more, another meta-GGA found no magnetic order in half, and typically differed by a factor of two in the rest."}, "notes": ["The remaining notes are on the crystal's structure and ground state.", "r²SCAN puts the magnetic metals Cr, Fe and Co too low in energy beside many of their compounds, so one that has been made can seem unstable, most of all where that element is among its competing phases.", "r²SCAN can give a metal moments that are too large, or that the real one lacks, and can choose the wrong order."], "structure": {"cell": {"a": 6.075}, "sites": [["Nb", "4a", 0, 0, 0], ["Co", "4c", 0.25, 0.25, 0.25], ["Ru", "4d", 0.75, 0.75, 0.75], ["Ga", "4b", 0.5, 0.5, 0.5]], "relaxed_in": "r²SCAN", "starting_structure": "a calculated one from the Open Quantum Materials Database"}, "values": {"log_moment_slope_with_log_volume": 1.4, "hydrostatic_bulk_modulus_GPa": 215}, "ground_state": {"method": "r²SCAN", "program": "dft", "energy_above_hull_meV_per_atom": 67, "magnetic_order": "antiferromagnetic"}, "notes_on_the_results": {"notes": ["With 2% less and more volume (steps of 0.02 in ln V), and the shape and atoms relaxed, in the same magnetic order, the pressure changes by +4.49 and −4.10 GPa, which is a bulk modulus of 215 GPa.", "The integral of the spin density's size, which is 0.48 μB per atom, changes by −2.79% when squeezed and by +2.83% when stretched, so d ln m/d ln V is 1.40."]}, "run_times": {"this_property": ["r²SCAN relaxation in a fixed cell, 5 runs (8 atoms, 768 k-points, spin-polarised, 1 step): 10 to 14 s each on 16 vCPUs (AMD EPYC), summing to 60 s."]}}